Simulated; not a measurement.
{"formula": "KSb2", "space_group": "C2/m", "property": "refractive index and optical absorption", "method": {"name": "r²SCAN+rVV10 by independent particles, moved to HSE06's gap, without excitons, local fields, phonons or spin–orbit coupling", "program": "dft", "known_error": "In our tests on 54 crystals with direct gaps over 1.2 eV, it missed the refractive index measured below the gap by 3% on average, while Abbe numbers were about a quarter too high, and absorption near the edge was often only half the measured."}, "notes": ["If p, d or f levels of Sb form a band edge, spin–orbit coupling mixes them, which can brighten a weak or forbidden transition, though not one that parity forbids, and can shrink the spread between polarisations.", "Coordinates of k are in the reciprocal axes of the conventional cell."], "caution": "Some of these results are doubtful; see the notes after them.", "structure": {"cell": {"a": 14.058, "b": 4.257, "c": 7.056, "beta": 95}, "sites": [["K", "4i", 0.1325, 0, 0.1277], ["Sb", "4i", 0.1864, 0, 0.6307], ["Sb", "4i", 0.4471, 0, 0.3163]], "relaxed_in": "r²SCAN+rVV10", "starting_structure": "a calculated one from the Materials Project"}, "values": {"refractive_index_at_long_wavelengths": 3.7, "electronic_permittivity": 13.7, "refractive_index_at_589_nm": 4.39, "refractive_index_at_589_nm_by_polarisation": {"at 22° from c": 3.2, "at 17° from a": 4.76, "along b": 5.01}, "birefringence_at_long_wavelengths": 1.378, "birefringence_at_589_nm": 1.811, "abbe_number": null, "onset_of_direct_absorption_at_1_per_μm_eV": 1.2, "onset_above_band_gap_eV": 0.5, "onset_of_direct_absorption_at_10_per_μm_eV": 1.35, "direct_absorption_at_589_nm_per_μm": 31, "efficiency_of_an_ideal_solar_cell_0.5_μm_thick_by_direct_absorption_percent": 15.7}, "ground_state": {"method": "r²SCAN+rVV10", "program": "dft", "energy_above_hull_meV_per_atom": 0, "magnetic_order": "none"}, "notes_on_the_results": {"notes": ["Every transition is moved up by 0.23 eV, which makes the least direct gap 1.05 eV, as in HSE06. The band gap in HSE06 is 0.70 eV, and without phonons nothing is absorbed between the two.", "The transition across r²SCAN+rVV10's least direct gap, at a point near k = (0, 0, 0.3), is weak: its Kane energy 2|p|²/m is 0.09 eV, as a mean over polarisations. The first transition at that point whose mean Kane energy is 1 eV or more lies 1.87 eV higher.", "Some polarisation reaches 1 per μm at 1.15 eV, and at 1.26 eV all of them do, a spread of 0.11 eV. The first polarisation lies at 38° from a and the last at 25° from c, 72° apart.", "Up to 8 eV, the mean ε₂, smoothed, has a peak of 20 at 2.3 eV.", "Light of 589 nm lies above the direct gap, so the index there is the real part of a complex one, which we haven't tested and which can change fast with the wavelength. The mean index doesn't rise from 656 nm to 486, where it is 4.01 and 3.19, so it has no Abbe number.", "Sunlight (AM1.5G) offers 60.7 mA/cm² above the band gap of 0.70 eV, of which a film 500 nm thick on a mirror, with no reflection at its front, absorbs 41.3 by direct transitions. With only the radiative loss of a perfect absorber with that gap, a film's efficiency would be 15.7%. With so indirect a gap a real film also absorbs with a phonon's help, as silicon does, and could be far more efficient.", "Spin–orbit coupling, which is left out, narrows the least direct gap by 0.05 eV, and may move the onsets by as much.", "The onsets share the error of HSE06's gap. In our tests on 27 semiconductors to which it gave under 1 eV, HSE06 missed the measured gap by 0.2 eV on average.", "The remaining notes are on the crystal's structure and ground state.", "Only estimates put some other structures of this formula higher, so one may still be lower. They rest partly on a stored DFT result in the DFT code's r²SCAN, shifted by a fit to the scale of the DFT code's r²SCAN+rVV10, and partly on a structure that a learned potential relaxed, and DFT didn't.", "In r²SCAN+rVV10, a gap as narrow as this crystal's is often half the real one, or less."]}, "run_times": {"this_property": ["HSE06 single point with band energies (6 atoms, 80 k-points, bands at 8 k-points): 29 s on 16 vCPUs (AMD EPYC).", "r²SCAN+rVV10 single point with independent-particle optics, 2 runs (6 atoms, 162 k-points): 20 s (1 k-point for the optics, 11 empty bands) and 8.9 min (37 empty bands) on 4 vCPUs (AMD EPYC).", "Together these used 45 vCPU-minutes."]}}